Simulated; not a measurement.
{"formula": "Ta4NbSn", "space_group": "C2/m", "property": "optical response and colour of a metal", "method": {"name": "r²SCAN", "program": "dft", "known_error": "In our tests on 21 metals, its reflectance near 633 nm missed the measured one by 4 percentage points in the median, but by 19 to 28 in copper, TiN and AuAl₂, and in an earlier test by 38 in VN."}, "notes": ["The spectrum is that of independent particles, without local fields or spin–orbit coupling. The free electrons' damping isn't calculated, but taken as 0.1 eV. The transitions between bands are smeared by 0.1 eV, and their lifetimes, which would smooth peaks and dips, are left out.", "A reflectance is a flat surface's at normal incidence, and the colour is that of its mirror reflection in daylight. They and ε are means over polarisations. The film is free-standing and has that mean ε, and the sunlight is AM1.5G. The sphere is far smaller than the wavelength, and a value for a range is a mean over photon energy.", "The lowest plasmon is taken as the first energy at which ε₁ rises through zero with an ε₂ under 2, or under 5 if that zero is sharp. The strongest peak of energy loss can lie far higher. Over 8 eV ε₁ often grazes zero, so the plasmon can be many eV wide, and another zero could have counted. Its energy hasn't been tested against measurement."], "values": {"unscreened_plasma_energy_of_free_electrons_eV": 3.66, "least_unscreened_plasma_energy_over_polarisations_eV": 3.06, "polarisation_of_plasmon_and_onset": "in the direction in which the crystal conducts best", "lowest_plasmon_eV": 20.06, "interband_onset_eV": null, "reflectance_percent": {"450 nm": 52, "550 nm": 55, "633 nm": 55, "650 nm": 56}, "permittivity_at_633_nm": {"ε1": 2.8, "ε2": 24}, "interband_ε2": {"0.5 eV": 69, "0.75 eV": 49, "1 eV": 42, "1.25 eV": 35, "1.5 eV": 29, "2 eV": 24, "3 eV": 19, "5 eV": 14}, "colour_CIELAB": {"L*": 79, "a*": -1, "b*": 2, "C*": 2}, "sunlight_absorbed_by_an_opaque_piece_percent": 41, "daylight_through_a_10_nm_film_percent": 18, "width_of_hyperbolic_range_eV": 0.0, "absorption_of_a_small_sphere_in_water_um2_per_um3": {"400 to 700 nm": 11, "700 to 1350 nm": 4.2}, "mean_interband_ε2_from_800_to_2500_nm": 43}, "structure": {"cell": {"a": 10.482, "b": 3.552, "c": 6.285, "beta": 107.14}, "sites": [["Ta", "4i", 0.3282, 0, 0.6792], ["Ta", "4i", 0.3349, 0, 0.159], ["Nb", "2a", 0, 0, 0], ["Sn", "2c", 0, 0, 0.5]], "relaxed_in": "r²SCAN", "starting_structure": "a calculated one from the Alexandria database"}, "ground_state": {"method": "r²SCAN", "program": "dft", "energy_above_hull_meV_per_atom": 93, "magnetic_order": "none"}, "notes_on_the_results": {"notes": ["The free electrons' plasma energy is 3.66 eV (4.0 along c, 3.9 along b and 3.1 perpendicular to the bc plane). The plasmon is given for light polarised in the direction in which the crystal conducts best. That polarisation's ε₁ first rises through zero at 0.69 eV, but with an ε₂ of 48 that is too damped to count as a plasmon. The lowest zero that is sharp, or has little loss, is the plasmon at 20.06 eV.", "For light polarised in the direction in which the crystal conducts best, the ε₂ of the transitions between bands is already over 1 at 0.3 eV, the lowest energy that is looked at, so no onset is given. A clear window, in which it stays under 1 just above the plasmon, is looked for only where the plasmon lies under 5 eV.", "At 633 nm, by axis, ε is −0.55 + 22i at 41° from a, 2.3 + 25i along b and 6.8 + 26i at 24° from c.", "The absorption of a small sphere of it in water has no strong, clear peak between 0.5 and 5 eV, but rises to 38 μm² per μm³ by 5 eV. The sphere's plasmon needs ε₁ near −3.5 and a small ε₂.", "From 0.69 eV to 1.98 eV, ε₁ is negative for one polarisation and positive for another, and that is the widest of several such stretches. But to count as hyperbolic it has to be larger in size than ε₂ in both, and no such range is 0.05 eV wide. Within that stretch it comes nearest at 1.01 eV, where ε is −8.8 + 41i along b and 8.8 + 41i at 43° from c."]}, "run_times": {"this_property": ["r²SCAN single point with independent-particle optics (6 atoms, 576 k-points, 100 bands, k·p interpolation between the k-points): 61 s on 4 vCPUs (AMD EPYC)."]}}